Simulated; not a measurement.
{"formula": "Cs3SrSn2Br9", "space_group": "P-3m1", "property": "refractive index and optical absorption", "method": {"name": "r²SCAN+rVV10 by independent particles, moved to HSE06's gap, without excitons, local fields, phonons or spin–orbit coupling", "program": "dft", "known_error": "In our tests on 54 crystals with direct gaps over 1.2 eV, it missed the refractive index measured below the gap by 3% on average, while Abbe numbers were about a quarter too high, and absorption near the edge was often only half the measured."}, "notes": ["The onsets share the error of HSE06's gap. In our tests on 31 oxides and halides of Zn, Cd, Ga, In, Ge, Sn or Sb, HSE06's gap was nearly always narrower than the measured one, by 0.55 eV on average.", "The remaining notes are on the crystal's structure and ground state.", "The gap of a halide in r²SCAN+rVV10 is typically 25 to 35% too narrow, by our tests.", "With spin–orbit coupling a gap in r²SCAN+rVV10 is usually too narrow, so it needn't be nearer the real one than the gap without."], "caution": "Some of these results are doubtful; see the notes after them.", "values": {"refractive_index_at_long_wavelengths": 1.99, "electronic_permittivity": 3.96, "refractive_index_at_589_nm": 2.14, "refractive_index_at_589_nm_by_polarisation": {"across c": 2.15, "along c": 2.13}, "birefringence_at_long_wavelengths": 0.009, "birefringence_at_589_nm": 0.015, "abbe_number": null, "onset_of_direct_absorption_at_1_per_μm_eV": 2.69, "onset_above_band_gap_eV": 0.11, "onset_of_direct_absorption_at_10_per_μm_eV": 3.03, "direct_absorption_at_589_nm_per_μm": 0, "efficiency_of_an_ideal_solar_cell_0.5_μm_thick_by_direct_absorption_percent": 8.9}, "structure": {"cell": {"a": 8.253, "c": 10.11}, "sites": [["Cs", "1a", 0, 0, 0], ["Cs", "2d", "1/3", "2/3", 0.3311], ["Sr", "1b", 0, 0, 0.5], ["Sn", "2d", "1/3", "2/3", 0.8376], ["Br", "3e", 0.5, 0, 0], ["Br", "6i", 0.1686, 0.8314, 0.6692]], "relaxed_in": "r²SCAN+rVV10", "starting_structure": "a calculated one from the Alexandria database"}, "ground_state": {"method": "r²SCAN+rVV10", "program": "dft", "energy_above_hull_meV_per_atom": 34, "magnetic_order": "none"}, "notes_on_the_results": {"notes": ["Every transition is moved up by 0.35 eV, which makes the least direct gap 2.58 eV, as in HSE06. That is also its band gap.", "The transition across r²SCAN+rVV10's least direct gap, at Γ, is allowed: its Kane energy 2|p|²/m is 2.04 eV, as a mean over polarisations (0.00 across c and 6.1 along c).", "Some polarisation reaches 1 per μm at 2.60 eV, and at 2.84 eV all of them do, a spread of 0.24 eV. By axis, it is first reached at 2.84 eV across c and 2.60 eV along c.", "Up to 10 eV, the mean ε₂, smoothed by 0.1 eV, has peaks of 4.0 at 3.7 eV, 2.5 at 4.7 eV, 4.1 at 6.0 eV and 3.9 at 8.1 eV.", "The mean index rises by 0.1906 from 656 to 486 nm, for an Abbe number of 6.0, which doesn't count, since the crystal absorbs at or near those wavelengths.", "Sunlight (AM1.5G) offers 5.2 mA/cm² above the band gap of 2.58 eV, of which a film 500 nm thick on a mirror, with no reflection at its front, absorbs 4.3. With only the radiative loss of a perfect absorber with that gap, a film's efficiency would be 8.9%.", "Spin–orbit coupling, which is left out, narrows the least direct gap by 0.16 eV, and may move the onsets by as much."]}, "run_times": {"this_property": ["HSE06 single point with band energies (15 atoms, 18 k-points, bands at 1 k-point): 23 s on 16 vCPUs (Intel Xeon).", "r²SCAN+rVV10 single point with independent-particle optics (15 atoms, 36 k-points, 169 bands, k·p interpolation between the k-points): 2.4 min on 4 vCPUs (Intel Xeon).", "r²SCAN+rVV10 single point with independent-particle optics (15 atoms, 36 k-points, 1 k-point for the optics, 38 empty bands): 92 s on 4 vCPUs (Intel Xeon).", "Together these used 22 vCPU-minutes."]}}